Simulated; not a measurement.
{"formula": "La4PtGa12", "space_group": "Im-3m", "property": "electric field gradients and quadrupole couplings", "method": {"name": "r²SCAN", "program": "dft", "known_error": "In our tests on 74 crystals, 83 quadrupole couplings of various elements lay typically 10% from the measured ones, and within 25% four times in five, though small ones can be far off."}, "notes": ["The gradients are for atoms at rest. Vzz is the tensor's principal value of largest size. A coupling is the size of eQVzz/h, for the isotope's tabulated quadrupole moment Q (Stone, IAEA, INDC(NDS)-0833, 2021). A site's number counts its element's sites in the structure's order.", "Spin–orbit coupling is left out, which can move the gradients at and beside Pt. In our tests it moved some heavy elements' by next to nothing, and Bi's in Bi₂Se₃ by over half."], "caution": "Some of these results are doubtful; see the notes after them.", "values": {"sites": {"La": {"Vzz_1e21_V_per_m2": 7.21, "asymmetry": 0.0, "isotope": "139La", "quadrupole_coupling_size_MHz": 35.9, "highest_NQR_line_MHz": 7.7}, "Pt": {"Vzz_1e21_V_per_m2": 0.0}, "Ga1": {"Vzz_1e21_V_per_m2": 6.28, "asymmetry": 0.0, "Vzz_axis": "along ⟨100⟩", "isotope": "69Ga", "quadrupole_coupling_size_MHz": 26.0, "highest_NQR_line_MHz": 13.0}, "Ga2": {"Vzz_1e21_V_per_m2": -0.69, "asymmetry": 0.0, "Vzz_axis": "along ⟨100⟩ (towards a neighbouring Pt)", "isotope": "69Ga", "quadrupole_coupling_size_MHz": 2.86, "highest_NQR_line_MHz": 1.43}}}, "structure": {"cell": {"a": 8.882}, "sites": [["La", "8c", 0.25, 0.25, 0.25], ["Pt", "2a", 0, 0, 0], ["Ga", "12d", 0.25, 0, 0.5], ["Ga", "12e", 0.2983, 0, 0]], "relaxed_in": "r²SCAN", "starting_structure": "a calculated one from the Alexandria database"}, "ground_state": {"method": "r²SCAN", "program": "dft", "energy_above_hull_meV_per_atom": 101, "magnetic_order": "none"}, "notes_on_the_results": {"notes": ["At Ga2, a coarser mesh of k-points changes the gradient by 12%.", "By Löwdin's projections, Ga1's p orbital along the axis of Vzz holds 0.57 electrons, and the two across it 0.70 each on average; Ga2's p orbital along the axis of Vzz holds 0.70 electrons, and the two across it 0.66 each on average. These counts move charge from anions to cations, so they compare only between sites with like neighbours, and to about 0.03 electron. In our tests an imbalance of under 0.2 electron followed the gradient poorly.", "At La, a coarser mesh of k-points may change the gradient by up to a quarter, or by 0.04 × 10²¹ V/m² where it is small."]}, "run_times": {"this_property": ["r²SCAN single point with electric field gradients, 2 runs (17 atoms): 29 s (7×7×7 k-mesh) and 44 s (500 k-points) on 4 vCPUs (Intel Xeon).", "r²SCAN single point (17 atoms, 7×7×7 k-mesh): 46 s on 4 vCPUs (Intel Xeon).", "Together these used 7.9 vCPU-minutes."]}}